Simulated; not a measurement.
{"formula": "UB2O6", "space_group": "C2/c", "property": "Seebeck coefficient against doping and temperature", "of": {"carriers": "electrons"}, "method": {"name": "Boltzmann equation at a constant relaxation time, on HSE06's bands with spin–orbit coupling, as our own script fitted them to its levels and r²SCAN's", "program": "The DFT code and BoltzTraP2 26.3.1", "known_error": "In our only tests with gaps over 1 eV in r²SCAN, on three oxides and TiCoSb, whose gaps reach 2.2 eV, it fell short of all 14 measured coefficients, typically by a third. Our checks add no k-points between the lines that a note describes, so a value can occasionally be off by several times what they show, above all where many bands cross near an edge, as in a supercell."}, "notes": ["Each mass is that of one parabolic band with as many electrons and the same conductivity or Seebeck coefficient.", "While one sign of carrier conducts, the coefficient depends on how the relaxation time changes with energy, and not on its length. The second set of values has scattering in proportion to the density of states, which in doped crystals missed measurements by more, nearly always falling short, and sometimes had the wrong sign.", "Doping only moves the Fermi level in the static crystal's bands, which is crude at 10²¹ per cm³. Phonon drag and polarons are left out, and whether the crystal can be so doped or so heated isn't calculated.", "The remaining notes are on the crystal's structure and ground state.", "Where empty 5f levels set the gap, that in r²SCAN+rVV10 can be far narrower than a hybrid functional's, and we haven't tested it against measurement.", "With spin–orbit coupling a gap in r²SCAN+rVV10 is usually too narrow, so it needn't be nearer the real one than the gap without."], "caution": "Some of these results are doubtful; see the notes after them.", "values": {"net_doping_per_cm3": [1e+18, 1e+19, 1e+20, 1e+21], "seebeck_coefficient_microvolt_per_K": {"300 K": [-906, -708, -510, -312], "600 K": [-952, -753, -555, -356], "900 K": [-947, -748, -550, -350]}, "seebeck_coefficient_with_scattering_by_density_of_states_microvolt_per_K": {"300 K": [-1005, -806, -608, -414], "600 K": [-1001, -803, -604, -404], "900 K": [-971, -773, -574, -373]}, "seebeck_coefficient_by_axis_microvolt_per_K": {"best conducting": {"300 K": [-927, -729, -531, -334], "600 K": [-967, -769, -570, -371], "900 K": [-955, -757, -558, -358]}, "second": {"300 K": [-854, -656, -457, -255], "600 K": [-872, -674, -475, -274], "900 K": [-882, -683, -484, -284]}, "third": {"300 K": [null, null, null, null], "600 K": [null, null, null, null], "900 K": [null, null, null, null]}}, "conductivity_over_relaxation_time_1e18_per_ohm_m_s": {"300 K": [0.00017, 0.0017, 0.016, 0.16], "600 K": [0.00015, 0.0015, 0.015, 0.15], "900 K": [0.00013, 0.0013, 0.013, 0.13]}, "conductivity_over_relaxation_time_by_axis_1e18_per_ohm_m_s": {"best conducting": {"300 K": [0.00035, 0.0035, 0.035, 0.34], "600 K": [0.00036, 0.0036, 0.036, 0.37], "900 K": [0.00035, 0.0035, 0.035, 0.35]}, "second": {"300 K": [0.00014, 0.0014, 0.014, 0.13], "600 K": [7e-05, 0.0007, 0.007, 0.067], "900 K": [4.5e-05, 0.00045, 0.0045, 0.044]}, "third": {"300 K": [null, null, null, null], "600 K": [null, null, null, null], "900 K": [null, null, null, null]}}, "fermi_level_above_the_conduction_band_bottom_eV": {"300 K": [-0.24, -0.18, -0.12, -0.06], "600 K": [-0.5, -0.38, -0.26, -0.14], "900 K": [-0.76, -0.58, -0.41, -0.22]}, "conductivity_mass_in_electron_masses": {"300 K": [170, 170, 170, 180], "600 K": [190, 190, 190, 190], "900 K": [210, 210, 210, 210]}, "seebeck_mass_in_electron_masses": {"300 K": [24, 24, 24, 24], "600 K": [17, 17, 17, 17], "900 K": [11, 11, 11, 11]}, "highest_power_factor_over_relaxation_time_1e10_W_per_m_K2_s": {"300 K": 1.6, "600 K": 1.8, "900 K": 1.6}, "doping_at_that_power_factor_per_cm3": {"300 K": 1e+21, "600 K": 1e+21, "900 K": 1e+21}, "seebeck_coefficient_at_that_power_factor_microvolt_per_K": {"300 K": -312, "600 K": -356, "900 K": -350}, "gap_of_these_bands_eV": 4.4}, "structure": {"cell": {"a": 12.511, "b": 4.169, "c": 10.215, "beta": 122.77}, "sites": [["U", "4e", 0, 0.2255, 0.25], ["B", "8f", 0.1998, 0.3682, 0.7511], ["O", "8f", 0.0913, 0.2307, 0.4565], ["O", "8f", 0.1046, 0.2586, 0.7608], ["O", "8f", 0.1994, 0.3021, 0.233]], "relaxed_in": "r²SCAN+rVV10", "starting_structure": "a measured one from the Crystallography Open Database"}, "ground_state": {"method": "r²SCAN+rVV10", "program": "dft", "energy_above_hull_meV_per_atom": 0, "magnetic_order": "none"}, "notes_on_the_results": {"notes": ["Those differ slightly, which adds to the error of any difference between the runs, and can by itself fail a check.", "The electrons are so heavy that they may hop rather than move in bands, which the calculation assumes.", "The bands are r²SCAN's, corrected by a fit to HSE06's own levels at 41 k-points. Near the edges the fit misses a point that is left out of it by about 2 meV, on average.", "The bands have a gap of 4.40 eV, against a gap of 2.40 eV in r²SCAN with spin–orbit coupling. HSE06 places f bands only roughly, so these results would be unreliable if the narrow f bands of U lay near a band edge, which this calculation doesn't tell.", "Within 0.3 eV of their bottom, the conduction bands have minima at the zone-boundary point k = (1, 0, 0) (one valley), at Γ (one valley, 0.01 eV higher), at Γ (one valley, 0.06 eV higher) and at the zone-boundary point k = (0, 0, 0.5) (one valley, 0.07 eV higher). Here k is in the reciprocal axes of the conventional cell. Valleys with a barrier of under 15 meV between them count as one. Where two bands cross, the interpolation can make the crossing look like a valley.", "The electrons are so heavy that their band is probably the f band of U, so these values are unreliable.", "The sums count the calculated bands' states within 1.2 eV of the band edges, with BoltzTraP2's limit on the Fermi function's argument (fd._FD_XMAX) set to 60. For the second set, our script finds the mean squared velocity at each energy in bins of 0.005 meV, on up to eight randomly shifted k-meshes.", "BoltzTraP2 interpolated the bands from 225 k-points that symmetry leaves distinct, and misses further points near the edges by about 1 meV. The crystal's lattice planes lie up to 8.6 Å apart, so each k-point near a band edge was put on a line of 16 across the zone, at right angles to those planes. As a check, the sums were repeated with lines of half as many, and with a Fourier series that is smoother from one line to the next, each time with other random shifts. That changes the given tables of Seebeck coefficients and conductivities by 5% or less, with a coefficient's size taken as at least 86 μV/K and at most 500. Any that it changes by over 5%, or doesn't give, is null, as is an axis's coefficient wherever its conductivity is. So is any mass or power factor that rests on one, or itself changes by over 10%, or whose best doping isn't settled. The values along an axis are null wherever it conducts under 2% as well as the best, since the fit's errors of a few meV can exceed the bands' own dispersion along it.", "The values without an axis are for grains of all orientations side by side. In so low a symmetry the axes are the conductivity's principal ones, which are found anew at each doping and temperature. It can conduct under 5% as well along the third as it does at best, so the coefficient there is of little use.", "The highest power factor is sought among the dopings of 10¹⁷ to 10²¹ per cm³ that give the coefficient the carriers' own sign, and leave the Fermi level within 0.5 eV of the gap. At 300, 600 and 900 K it is still rising at one of those limits."]}, "run_times": {"this_property": ["r²SCAN single point (18 atoms, 48 k-points): 14 s on 4 vCPUs (AMD EPYC).", "r²SCAN single point (18 atoms, 180 k-points): 10 s on 16 vCPUs (AMD EPYC).", "r²SCAN single point with band energies (18 atoms, 48 k-points, bands at 90 k-points): 10 s on 16 vCPUs (AMD EPYC).", "r²SCAN single point with band energies (18 atoms, 48 k-points, bands at 28 k-points): 16 s on 4 vCPUs (AMD EPYC).", "r²SCAN+SOC single point with band energies, 4 runs (18 atoms, 48 k-points): from 11 s (bands at 11 k-points) to 26 s (bands at 64 k-points) on 16 vCPUs (AMD EPYC), summing to 68 s.", "Gaussian-process model of a hybrid's correction to the bands, 3 runs: 1 s each on 4 vCPUs (AMD EPYC), summing to 3 s.", "HSE06+SOC single point with band energies, 2 runs (18 atoms, 24 k-points, light settings): 9.7 min (bands at 12 k-points) and 12 min (bands at 18 k-points) on 16 vCPUs (AMD EPYC).", "r²SCAN+SOC single point with band energies, 2 runs (18 atoms, 48 k-points, bands at 80 k-points): 2.7 to 2.9 min each on 16 vCPUs (Intel Xeon).", "BoltzTraP2, band interpolation and Boltzmann transport, 3 runs (18 atoms, 16 bands): from 24 s to 36 s (both of those: 225 irreducible k-points) on 4 vCPUs (AMD EPYC), summing to 87 s.", "BoltzTraP2, band interpolation and search for valleys (18 atoms, 16 bands, 71 irreducible k-points): 3 s on 4 vCPUs (AMD EPYC).", "Together these used 7.7 vCPU-hours."]}}